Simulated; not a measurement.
{"formula": "Ni14ZnAl", "space_group": "Amm2", "property": "relaxed structure and formation energy", "method": {"name": "r²SCAN", "program": "dft", "known_error": "On magnetic metals in our tests, it missed measured formation enthalpies by 0.08 eV per atom and volumes by 2% on average. Its competing phases and elements may have used any of our builds. Put on one zero, their energies agreed within 0.13 meV per atom in nine of ten, but about one magnetic run in fifty ended in another state."}, "notes": ["A learned potential took the relaxation's first steps, and DFT finished it. No distortion of lower symmetry was looked for, except any that an order of spins or orbitals brings, so the crystal may be unstable against one.", "The hull is built from a list of measured and predicted phases of these elements, in the same method. Most of those were relaxed by a learned potential and then loosely by DFT, which in a few left the potential's cell as it was.", "In our tests the cohesive energies of 22 transition metals missed by 0.4 eV per atom on average, and a compound carries its elements' errors in proportion.", "The states at the Fermi level are averaged over about 0.1 eV.", "A label such as Ni1 counts that element's sites, in the structure's order.", "The formation energy is relative to ferromagnetic fcc Ni, hcp Zn and fcc Al.", "Our list of phases has no other structure of this formula, so none was compared.", "r²SCAN can give a metal moments that are too large, or that the real one lacks, and can choose the wrong order."], "values": {"formation_energy_eV_per_atom": -0.084, "energy_above_hull_meV_per_atom": 54, "cohesive_energy_eV_per_atom": 4.47, "band_gap_eV": 0.0, "states_at_fermi_level_per_eV_per_atom": 1.01, "unenhanced_sommerfeld_coefficient_mJ_per_K2_per_mol_of_atoms": 2.39, "density_g_per_cm3": 8.8, "volume_Å3_per_atom": 10.79, "magnetic_order": "ferromagnetic", "kind_of_order_is_decided_in_this_method": true, "net_moment_μB_per_formula_unit": 8.37, "dimensions_of_bonding": 3, "is_polar": true, "nearest_neighbours_Å": {"Ni–Al": 2.46, "Ni–Ni": 2.46, "Ni–Zn": 2.46}, "neighbours": {"Ni1, Ni2 and Ni5": "12 Ni at 2.46 to 2.50 Å [anticuboctahedron]", "Ni3": "11 Ni at 2.46 to 2.50 Å and 1 Zn at 2.51 Å [cuboctahedron]", "Ni4": "11 Ni (7 at 2.47, 2 at 2.49 and 2 at 2.50 Å) and 1 Al at 2.50 Å [cuboctahedron]", "Ni6": "2 Al at 2.46 and 2.48 Å, 2 Zn at 2.46 and 2.48 Å and 8 Ni (4 at 2.49 and 4 at 2.50 Å) [anticuboctahedron]", "Ni7": "10 Ni at 2.46 to 2.51 Å, 1 Al at 2.49 Å and 1 Zn at 2.49 Å [cuboctahedron]", "Zn": "10 Ni at 2.46 to 2.51 Å and 2 Al at 2.50 Å [anticuboctahedron]", "Al": "10 Ni at 2.46 to 2.50 Å and 2 Zn at 2.50 Å [anticuboctahedron]"}, "lowest_mixture_of_other_formulas": [{"formula": "Ni", "share_of_atoms": 0.625}, {"formula": "Ni3Al", "space_group": "Pm-3m", "share_of_atoms": 0.25, "formation_energy_eV_per_atom": -0.424, "structure_is_from": "the Materials Project"}, {"formula": "NiZn", "space_group": "P4/mmm", "share_of_atoms": 0.125, "formation_energy_eV_per_atom": -0.254, "structure_is_from": "the Materials Project"}], "energy_above_that_mixture_meV_per_atom": 54}, "structure": {"cell": {"a": 8.103, "b": 4.999, "c": 8.519}, "sites": [["Ni", "2a", 0, 0, 0.0001], ["Ni", "2a", 0, 0, 0.5], ["Ni", "4c", 0.2477, 0, 0.1675], ["Ni", "4c", 0.2486, 0, 0.6679], ["Ni", "4d", 0, 0.2499, 0.7493], ["Ni", "4e", 0.5, 0.2496, 0.087], ["Ni", "8f", 0.2475, 0.2492, 0.9184], ["Zn", "2b", 0.5, 0, 0.3383], ["Al", "2b", 0.5, 0, 0.8381]], "relaxed_in": "r²SCAN", "before_relaxation": {"source": "a calculated one from the Alexandria database", "space_group": "Amm2", "cell": {"a": 8.175, "b": 5.067, "c": 8.608}, "sites": [["Ni", "2a", 0, 0, 0], ["Ni", "2a", 0, 0, 0.4999], ["Ni", "4c", 0.2474, 0, 0.1678], ["Ni", "4c", 0.2489, 0, 0.6683], ["Ni", "4d", 0, 0.2496, 0.7499], ["Ni", "4e", 0.5, 0.2495, 0.0894], ["Ni", "8f", 0.2479, 0.2489, 0.9191], ["Zn", "2b", 0.5, 0, 0.3402], ["Al", "2b", 0.5, 0, 0.8399]]}}, "notes_on_the_results": {"notes": ["The relaxed crystal is itself among the listed phases, one from Alexandria."]}, "run_times": {"relaxation_and_ground_state": ["The learned potential PET-OMat, first guess at the structure, which DFT may not use (16 atoms): 7 s on 4 vCPUs (Intel Xeon).", "r²SCAN single point, 2 runs (16 atoms): 46 s (180 k-points, light settings) and 48 s (48 k-points, spin-polarised) on 4 vCPUs (Intel Xeon).", "r²SCAN single point, 18 runs: from 18 s (16 atoms, 180 k-points, spin-polarised, light settings) to 10 min (32 atoms, 648 k-points, spin-polarised) on 16 vCPUs (Intel Xeon), summing to 24 min.", "r²SCAN relaxation, 5 runs: from 33 s (16 atoms, 256 k-points, 5 steps) to 8.1 min (32 atoms, 648 k-points, spin-polarised, 4 steps) on 16 vCPUs (Intel Xeon), summing to 16 min.", "r²SCAN single point with band energies (16 atoms, 1,296 k-points, bands at 219 k-points, spin-polarised): 2.5 min on 16 vCPUs (Intel Xeon).", "Together these used 11 vCPU-hours."]}}